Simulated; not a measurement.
{"formula": "RaFeRuO6", "space_group": "P312", "property": "Mössbauer parameters", "of": {"nucleus": "99Ru"}, "method": {"name": "r²SCAN", "program": "dft", "known_error": "In our tests its isomer shifts missed 11 measured ones by 0.06 mm/s on average, of a range of 1.9."}, "notes": ["The parameters are for atoms at rest. Velocities are for the γ ray of 89.4 keV. They are calculated without the U, on the structure and in the magnetic order that r²SCAN+U gave. The coupling is eQVzz, for the excited level's tabulated quadrupole moment Q of +231 mb (Stone, IAEA, INDC(NDS)-0833, 2021).", "The hyperfine field rests on the calculated magnetic order, leaves out its orbital and dipolar parts, which can be as large, and isn't given as a value. In our tests on two oxides, with parallel spins, it was 0.9 and 2.9 times the measured one.", "The isomer shift is against Ru metal, from the density at the nucleus by a straight line that is fitted to the measured shifts of 11 sites. Four of those are complex ions, which we calculated in salts of our own choice. We haven't compared this nucleus's calculated couplings with measured ones.", "The gradients are those of the magnetic state, whose order, uneven filling of the orbitals or slight distortion can give a site a gradient or an asymmetry that the structure's symmetry forbids.", "The gradient at Ru depends on how its open d shell is filled, which spin–orbit coupling, left out here, can change. In our tests on four salts of Fe with nearly degenerate d orbitals, the splittings were mostly 1.6 to 3 times too large.", "The remaining notes are on the crystal's structure and ground state.", "Nearly all the compounds of Ra from which the hull is built are copies of like elements' compounds, so a missing competing phase is likelier than usual.", "The magnetic orders were compared without spin–orbit coupling, which is strong on Ru, and can change which is lowest.", "r²SCAN+U can choose the wrong magnetic order, or give one to a crystal that really has none."], "caution": "The crystal's structure or ground state is in some doubt; see the notes after the results.", "structure": {"cell": {"a": 5.105, "c": 5.864}, "sites": [["Ra", "1a", 0, 0, 0], ["Fe", "1d", "1/3", "2/3", 0.5], ["Ru", "1f", "2/3", "1/3", 0.5], ["O", "6l", 0.0114, 0.3945, 0.6796]], "relaxed_in": "r²SCAN+U (U = 2.5 eV on Fe)", "starting_structure": "a guess, made by putting other elements into another crystal's structure, with its cell estimated from like compounds, by learned potentials and a fit to DFT's volumes"}, "values": {"sites": {"Ru": {"isomer_shift_mm_per_s": 0.11, "quadrupole_coupling_mm_per_s": 0.29, "Vzz_1e21_V_per_m2": 3.75, "asymmetry": 0, "Vzz_axis": "along c", "contact_hyperfine_field_T": null}}}, "ground_state": {"method": "r²SCAN+U", "program": "dft", "energy_above_hull_meV_per_atom": 78, "magnetic_order": "antiferromagnetic"}, "notes_on_the_results": {"notes": ["At Ru the calculation gives a contact hyperfine field of size 51.9 T.", "By Löwdin's projections, Ru's d orbitals hold 5.94 electrons, and dxy + dx²−y² − (dxz + dyz)/2 − dz² is +0.04, with z along the axis of Vzz. These counts move charge from anions to cations, so they compare only between sites with like neighbours, and to about 0.03 electron. A positive imbalance makes Vzz more positive, but uneven p orbitals, which aren't counted, often outweigh it.", "The remaining notes are on the crystal's structure and ground state.", "The electrons with a U may settle in several states, and this is the lowest that a search found in this cell.", "The crystal has moments on Ru, which has no U, and in our tests on such compounds the gap in r²SCAN+U was typically a third of HSE06's."]}, "run_times": {"this_property": ["r²SCAN single point (18 atoms, 48 k-points, spin-polarised): 95 s on 4 vCPUs (Intel Xeon).", "r²SCAN single point, 2 runs (18 atoms, 256 k-points, spin-polarised): 92 s to 1.7 min each on 16 vCPUs (Intel Xeon).", "r²SCAN single point with electric field gradients (18 atoms, 256 k-points, spin-polarised): 59 s on 16 vCPUs (Intel Xeon).", "Together these used 74 vCPU-minutes."]}}